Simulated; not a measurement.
{"formula": "MgV2O6", "space_group": "C2/m", "property": "large polarons", "method": {"name": "r²SCAN, by Fröhlich's model and Feynman's solution of it, from the band masses, the Born charges and the vibrations at Γ", "program": "dft", "known_error": "In our tests on six simple semiconductors and halides, the electrons' coupling lay within 20% of the value that follows from measurements in five (listed by Devreese, arXiv:cond-mat/0004497) and was half of it in CuCl (whose measured phonon we took from memory), and holes, edges of d or f bands and compounds of Pb, Bi or Po weren't tested."}, "notes": ["Masses are in electron masses, at the polar phonons' energy from each band edge, and α is the Fröhlich coupling. The model leaves out short-range forces, which can trap a carrier whatever its α.", "Here k is in the reciprocal vectors of the cell that is given.", "The remaining notes are on the crystal's structure and ground state.", "A crystal with this formula and space group has been made, but this one began from another, predicted structure, and needn't have the same arrangement of atoms.", "In our tests on thirteen oxides of pentavalent V, the gap in r²SCAN was from 13% narrower than the measured one to 30% wider, and more often wider."], "caution": "Some of these results are doubtful; see the notes after them.", "structure": {"cell": {"a": 9.733, "b": 3.46, "c": 6.996, "beta": 98.61}, "sites": [["Mg", "2a", 0, 0, 0], ["V", "4i", 0.2523, 0, 0.6903], ["O", "4i", 0.1035, 0, 0.7694], ["O", "4i", 0.2217, 0, 0.392], ["O", "4i", 0.3791, 0, 0.8815]], "relaxed_in": "r²SCAN", "starting_structure": "a calculated one from the Alexandria database"}, "values": {"electron_frohlich_coupling": 4.54, "electron_polaron_binding_meV": 357, "electron_polaron_mass_m_e": null, "hole_frohlich_coupling": 4.87, "hole_polaron_binding_meV": 389, "hole_polaron_mass_m_e": 20, "mean_longitudinal_polar_phonon_meV": 75}, "ground_state": {"method": "r²SCAN", "program": "dft", "energy_above_hull_meV_per_atom": 19, "magnetic_order": "none"}, "notes_on_the_results": {"notes": ["ε∞ is 3.89 and ε₀ is 11.3, and 1/ε∞ − 1/ε₀, as a mean over directions, is 0.166. The longitudinal polar modes that screen most lie between 39 and 127 meV. One mean stands for them only roughly.", "Electrons, at the zone-boundary point k = (0.5, 0.5, 0): the conductivity mass is 3.5, and α uses ⟨√m⟩² = 3.9. Summed over the polar modes, α is 4.54, and with a mean phonon of 74 meV the length √(ħ/2mω) is 3.7 Å. The polaron is bound by 357 meV, and its mass is 15. With the band's anisotropy, the coupling adds to the polaron's mass, to first order, as α = 5.70 would in a round band. By direction and band, the masses run from about 1.5 to 19 or more, so one mass stands for them only roughly. The polaron's mass counts as no value, since at so strong a coupling it rises steeply with any error in α, and the carrier may trap itself. Many carriers would lie further from the edge than the band was followed, so the conductivity mass and the polaron's mass are rough. Another valley at Γ, 0.14 eV further from the gap, is left out.", "Holes, at the zone-boundary point k = (0, 0, 0.5): the conductivity mass is 5.2, and α uses ⟨√m⟩² = 4.5. Summed over the polar modes, α is 4.87, and with a mean phonon of 74 meV the length √(ħ/2mω) is 3.4 Å. The polaron is bound by 389 meV, and its mass is 20. So heavy a carrier, with so short a length, may really be a small polaron, which this model doesn't describe.", "Each band within 0.12 eV of an edge is calculated out to 0.4 Å⁻¹ from it, and interpolated smoothly between the calculated directions. The conductivity mass is from the carriers' mean squared speed in those bands, by Boltzmann's weights. Their kT is set to two fifths of the phonons' energy, so that a parabolic band's current would be carried at that energy.", "For the coupling and the range of masses, a band is taken as a parabola in each direction, which understates α and the polaron's mass where it flattens further out. Where it doesn't reach the phonons' energy, the parabola is fitted where it comes nearest to that, and is rough. In the coupling, a split-off band counts by its Boltzmann factor at 300 K, or is left out if it's over 0.04 eV away and flat in some direction. A polaron's mass is the conductivity mass times the factor that Feynman's whole solution gives for the ellipsoid that best fits its band.", "The remaining notes are on the crystal's structure and ground state.", "The crystal lies 19 meV per atom above another structure of this formula, one built by analogy with a form of NiV₂O₆, in space group C2/c.", "Another structure of this formula, a measured one (COD 1522587) in space group C2/m too but 13% smaller in volume, lies 6 meV per atom below the crystal."]}, "run_times": {"this_property": ["r²SCAN DFPT Γ-point phonons, permittivity and Born charges with their ground state (9 atoms, 80 k-points, further k-points of its own for the field's response): 15 s on 16 vCPUs (AMD EPYC).", "r²SCAN single point with band energies, 5 runs (9 atoms, 80 k-points): from 7 s (bands at 5 k-points) to 13 s (bands at 189 k-points) on 4 vCPUs (AMD EPYC), summing to 45 s.", "Together these used 7.0 vCPU-minutes."]}}